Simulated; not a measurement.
{"film": "amorphous In–Ga–Zn oxide (In:Ga:Zn = 2:3:1)", "defect": "one H in an oxygen vacancy", "method": "Plane-wave PAW DFT in VASP 6.6.1, with the potentials In_d, Ga_d_GW, Zn, O and H, at 450 eV, in a periodic amorphous cell of about 72 metal atoms, made self-consistent at the one k-point (¼, ¼, ¼). Each run begins with a rough one in PBEsol, which in a charged cell gives a BRMIX warning, as it starts from neutral atoms. Every run is a single point at a structure that r²SCAN relaxed in our DFT code, in a cell that a learned potential had quenched. A defect's structure is a minimum from a search about one site. It needn't be the lowest there, nor its charge the stable one. The cell has one defect for about 100 O, and a uniform background cancels any charge. Its O are matched to the perfect film's by the least movement, which also names any vacant site, and a distance from the defect is from the nearest of that site and its H. r²SCAN and LAK are meta-GGAs, and HSE06 is a screened hybrid. A quadrupole coupling, as NMR sees it, is C_Q = eQV_zz/h, where V_zz is the largest principal value in size of the electric field gradient at the nucleus, with the atoms at rest and no spin. η is that tensor's asymmetry, from 0 to 1, and near 1 the sign of C_Q means little. Q is 2.85783 for ²H, −25.58 for ¹⁷O, 772 for ¹¹⁵In, 107 for ⁷¹Ga and 122 for ⁶⁷Zn, in mb (Pyykkö, Mol. Phys. 116, 1328, 2018), the last good to 8%. The cores are frozen, so their polarisation is left out. The atoms described are any H, any hydroxyl's O, the nearest metal to any H on metal and, where electrons are trapped, the nearby metal or pair of metals whose spheres gain most s electrons in r²SCAN. Beside an H, those must also match the metals that hold the electrons in our DFT code. If that leaves no O or no metal, the most changed one is added, which is that within 4 Å whose 1s level the defect moves most, up or down. In, Ga and Zn count as bonded to O within 2.65, 2.35 and 2.5 Å, and to H within 2.45, 2.2 and 2.25, and H to O within 1.3.", "film's_making": "The film is modelled by 8 cubic, periodic and stoichiometric cells of 174 atoms, with no surface and no hydrogen of their own. A learned potential cooled each from a melt, at 10 K/ps from 1,900 to 700 K, at no pressure. r²SCAN relaxed the cells to zero pressure, though a cube keeps a shear stress of about 1 GPa, and aged them: it put a vacancy (neutral, and +2) or a proton at each O, or a hydride beside each metal atom, relaxed, undid that and relaxed again, and kept any form that was over 0.04 eV lower with no O–O or metal–metal bond. A wider search can still find lower ones. A sputtered or ALD film isn't made so, and its structure may differ.", "known_errors": "Against PySCF's r²SCAN with all electrons in 11 small molecules, the gradients at In, Ga and Zn were on average 10 to 12% too small with the usual potentials, and 2 to 4% with semicore ones, which free the next s and p shells. With either they were about 4% too small at O, and 3% too large at H. In four cells of amorphous InGaZnO₄, semicore potentials raised In's by 10%, Ga's by 9% and Zn's by 4%. No value here is corrected for that. In five defects' cells with the usual potentials, a cutoff of 600 eV or four k-points moved an element's in r²SCAN by under 1% on average. No larger cell was tried, and no second code has repeated a film.", "lab_check": "Against seven measured couplings of Zn, Ga and O in crystalline oxides and hydroxides, r²SCAN's median miss was 20%, which misses our bar of 15%, LAK's 20% and HSE06's 18%. r²SCAN's were 20 to 26% too small at three Ga, 43% at the one Zn, and up to 17% too large at three O. With semicore potentials, which we tried afterwards, its median miss was 18%. We found none at In or H, or in a film.", "series": "Quadrupole couplings: single H atoms in oxygen vacancies in amorphous In–Ga–Zn oxide (In:Ga:Zn = 2:3:1)", "cell": {"name": "cell 1, site 167", "atoms_with_no_defect": "In24 Ga36 Zn12 O102", "side_Å": 13.03, "film's_density_g/cm³": 5.81}, "charge": "+1", "hydrogen_is": "H on metal", "metals_about_the_vacant_site_in_the_perfect_film": "InGa2Zn", "atoms_within_4_Å_of_the_defect_or_described_below,_by_their_numbers_in_this_cell,_xyz_in_Å": "the vacant site: -0.69 -0.51 -1.07; H 173: 0.00 0.00 0.00; Ga 49: 1.36 0.43 0.74; Ga 46: -1.48 1.11 -0.23; O 114: -1.07 -1.83 -2.46; O 159: -2.33 -0.62 0.12; O 100: -0.38 1.56 -1.74; Ga 56: -2.61 -1.60 -1.44; Zn 70: 0.32 -2.52 -1.08; O 73: 1.31 -1.13 1.75; O 171: -1.01 2.01 1.34; In 3: 1.29 0.44 -2.53; O 161: 2.42 0.79 -0.75; O 139: 1.74 -1.55 -1.81; Zn 68: -0.54 -1.95 2.25; O 109: 1.65 1.93 1.79; O 83: -0.41 -3.24 0.62; O 120: -3.08 1.81 -0.83; Ga 34: -0.31 -1.76 -4.24; O 72: -1.56 -0.36 3.11; O 112: 0.59 -0.19 -4.44; O 129: -4.22 -0.78 -1.89; Ga 40: 0.45 3.37 1.31; Ga 57: -1.40 1.48 3.11; O 145: -3.01 -3.41 -1.30; Ga 54: -0.34 3.38 -2.03", "about_this_form": ["The film doesn't go back once this defect is undone, so its changes include a lasting rearrangement."], "nuclei": [{"nucleus": "²H of atom 173", "is": "an H on metal", "neighbours_(and_how_many_O_each_metal_has)": "Ga at 1.61 Å (3 O), Ga at 1.87 Å (4 O); nearest O at 2.37 and 2.42 Å", "C_Q_MHz": {"r²SCAN": 0.072, "LAK": 0.075, "HSE06": 0.074}, "η": {"r²SCAN": 0.28, "LAK": 0.28, "HSE06": 0.3}}, {"nucleus": "¹⁷O of atom 159", "is": "the most changed O within 4 Å", "neighbours_(and_how_many_O_each_metal_has)": "Ga at 1.87 Å (4 O), Ga at 1.96 Å (4 O), In at 2.18 Å (5 O)", "from_the_defect_Å": 2.03, "in_the_perfect_film": "Ga at 2.01 Å (5 O), In at 2.04 Å (5 O), Ga at 2.08 Å (5 O), Ga at 2.18 Å (5 O)", "moved_from_there_Å": 0.68, "in_the_perfect_film_in_r²SCAN": {"C_Q_MHz": -2.59, "η": 0.81}, "C_Q_MHz": {"r²SCAN": 5.87, "LAK": 5.61, "HSE06": 6.02}, "η": {"r²SCAN": 0.24, "LAK": 0.26, "HSE06": 0.24}}, {"nucleus": "⁷¹Ga of atom 49", "is": "the nearest metal to an H on metal", "neighbours": "O at 1.85, 1.86 and 1.86 Å; H at 1.61 Å; nearest metal Ga at 3.08 Å", "from_the_defect_Å": 1.61, "in_the_perfect_film": "O at 1.80, 1.85, 1.87 and 1.89 Å; nearest metal Ga at 3.02 Å", "moved_from_there_Å": 0.34, "in_the_perfect_film_in_r²SCAN": {"C_Q_MHz": 14.6, "η": 0.61}, "C_Q_MHz": {"r²SCAN": 22.4, "LAK": 22.3, "HSE06": 22.8}, "η": {"r²SCAN": 0.47, "LAK": 0.47, "HSE06": 0.47}}], "other_atoms_within_4_Å": {"columns": "the atom (and its neighbours), its distance from the defect in Å, C_Q in MHz in the perfect film in r²SCAN, the same here in r²SCAN, LAK and HSE06, and η here in r²SCAN", "rows": ["Ga 46 (4 O and 1 H, was 5 O) 1.87 -17.0 -12.2 -12.2 -12.4 0.85", "O 114 (Ga2Zn) 1.96 4.23 4.90 4.68 5.02 0.95", "O 100 (InGa2) 2.20 5.00 6.13 5.70 6.35 0.14", "Ga 56 (4 O, was 5 O) 2.24 16.2 15.5 15.5 16.0 0.90", "Zn 70 (4 O) 2.24 -26.3 -28.7 -29.0 -30.0 0.34", "O 73 (Ga2Zn, was Ga2Zn2) 2.46 3.67 6.16 5.89 6.32 0.19", "O 171 (Ga3) 2.62 5.88 6.01 5.64 6.18 0.35", "In 3 (5 O, was 6 O) 2.64 106 -167 -164 -174 0.79", "O 161 (InGa2) 2.65 5.74 5.10 4.71 5.32 0.79", "O 139 (InGaZn) 2.74 5.03 5.84 5.53 6.01 0.46", "Zn 68 (5 O) 3.02 17.8 20.9 21.5 21.0 0.33", "O 109 (InGa2, was In2Ga) 3.11 4.12 4.85 4.64 5.00 0.42", "O 83 (GaZn3) 3.22 -2.12 -1.65 -1.60 -1.76 0.36", "O 120 (Ga2Zn) 3.34 4.69 4.98 4.53 5.22 0.68", "Ga 34 (4 O) 3.43 16.2 12.1 12.0 12.6 0.99", "O 72 (InGa2Zn, was InGaZn) 3.50 -4.77 -2.68 -2.50 -2.81 0.97", "O 112 (In2GaZn, was InGaZn) 3.63 3.81 3.87 3.54 4.07 0.18", "O 129 (Ga3) 3.63 5.14 4.92 4.58 5.14 0.73", "Ga 40 (5 O, was 4 O) 3.64 -18.1 17.7 18.0 18.4 0.13", "Ga 57 (4 O) 3.71 20.0 -7.4 7.5 7.7 0.98", "O 145 (InGaZn2) 3.72 4.28 -2.71 -2.59 -2.85 0.91", "Ga 54 (4 O) 3.96 19.0 16.6 16.6 17.2 0.32"]}, "run_times": ["r²SCAN ground state, with core levels and field gradients, in VASP, 2 runs (174 atoms): 530 to 662 s each on 16 vCPUs (AMD EPYC, Intel Xeon).", "LAK ground state, with core levels and field gradients, in VASP (174 atoms): 797 s on 16 vCPUs (Intel Xeon).", "HSE06 ground state, with core levels and field gradients, in VASP (174 atoms): 2,455 s on 16 vCPUs (Intel Xeon)."]}